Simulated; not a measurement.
{"formula": "YScZn2", "space_group": "Fm-3m", "property": "Bader charges", "method": {"name": "r²SCAN, with Bader's analysis of the density", "program": "our DFT code", "known_error": "In our tests on over 100 crystals, our DFT code's and VASP's mean charges of an element differed by 0.01 e in the median, and by about 0.3 e at most, in perchlorates, where our DFT code's match a calculation with all the electrons."}, "notes": ["A Bader charge is not an oxidation state: in a salt it's usually smaller, and in an alloy it also counts how the atoms share the space.", "Our own script averages the atoms' charges, and gives any maximum of the density on a bond between two like atoms of a non-metal or metalloid to those atoms.", "Electrons between the atoms, as in an electride, count as an atom's unless the density has a maximum there."], "values": {"mean_charges_e": {"Y": 1.49, "Sc": 1.43, "Zn": -1.46}, "mean_basin_volumes_Å3": {"Y": 16.6, "Sc": 13.2, "Zn": 26.2}}, "structure": {"cell": {"a": 6.904}, "sites": [["Y", "4a", 0, 0, 0], ["Sc", "4b", 0.5, 0.5, 0.5], ["Zn", "8c", 0.25, 0.25, 0.25]], "relaxed_in": "r²SCAN", "starting_structure": "a calculated one from the Alexandria database"}, "ground_state": {"method": "r²SCAN", "program": "our DFT code", "energy_above_hull_meV_per_atom": 15, "magnetic_order": "none"}, "run_times": {"this_property": ["Our DFT code, r²SCAN single point with Bader charges (4 atoms, 14×14×14 k-mesh): 8 s on 4 vCPUs (AMD EPYC)."]}}